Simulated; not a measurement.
{"formula": "Mg5Rh4Cu", "space_group": "P4/mmm", "property": "Bader charges", "method": {"name": "r²SCAN, with Bader's analysis of the density", "program": "our DFT code", "known_error": "In our tests on over 100 crystals, our DFT code's and VASP's mean charges of an element differed by 0.01 e in the median, and by about 0.3 e at most, in perchlorates, where our DFT code's match a calculation with all the electrons."}, "notes": ["Sites are numbered by element in the order of the structure's list, and are given only where an element's atoms differ by 0.05 e or more.", "A Bader charge is not an oxidation state: in a salt it's usually smaller, and in an alloy it also counts how the atoms share the space.", "Our own script averages the atoms' charges, and gives any maximum of the density on a bond between two like atoms of a non-metal or metalloid to those atoms.", "Electrons between the atoms, as in an electride, count as an atom's unless the density has a maximum there."], "structure": {"cell": {"a": 3.125, "c": 15.166}, "sites": [["Mg", "1a", 0, 0, 0], ["Mg", "2g", 0, 0, 0.2005], ["Mg", "2g", 0, 0, 0.397], ["Rh", "2h", 0.5, 0.5, 0.1005], ["Rh", "2h", 0.5, 0.5, 0.3038], ["Cu", "1d", 0.5, 0.5, 0.5]], "relaxed_in": "r²SCAN", "starting_structure": "a calculated one from the Alexandria database"}, "values": {"mean_charges_e": {"Mg": 1.58, "Rh": -1.67, "Cu": -1.2}, "charges_of_unlike_sites_e": {"Rh1": -1.6, "Rh2": -1.75}, "mean_basin_volumes_Å3": {"Mg": 5.3, "Rh": 24.9, "Cu": 22.1}}, "ground_state": {"method": "r²SCAN", "program": "our DFT code", "energy_above_hull_meV_per_atom": 24, "magnetic_order": "none"}, "run_times": {"this_property": ["Our DFT code, r²SCAN single point with Bader charges (10 atoms, 576 k-points): 18 s on 4 vCPUs (AMD EPYC)."]}}